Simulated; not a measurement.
{"formula": "Sc6PdP2S3", "space_group": "C2/m", "property": "plasma frequency and Fermi velocity", "method": {"name": "r²SCAN", "program": "The DFT code and BoltzTraP2 26.3.1", "known_error": "In our tests on 28 metals, its plasma frequencies missed the measured ones by 13% in the median and were mostly too high, most of all in the magnets Fe and FeSn, at 1.7 and 2.6 times the measured."}, "notes": ["BoltzTraP2 interpolated the bands from 1897 irreducible k-points. The sums over the Fermi surface are at 300 K, without spin–orbit coupling. The plasma frequency is Drude's, unscreened. All electrons are taken to have one mean free path λ, which isn't calculated. Correlations that make electrons heavier are left out."], "structure": {"cell": {"a": 16.334, "b": 3.709, "c": 7.538, "beta": 104.04}, "sites": [["Sc", "4i", 0.1702, 0, 0.5773], ["Sc", "4i", 0.1705, 0, 0.0902], ["Sc", "4i", 0.4996, 0, 0.7431], ["Pd", "2a", 0, 0, 0], ["P", "4i", 0.3347, 0, 0.6691], ["S", "2c", 0, 0, 0.5], ["S", "4i", 0.333, 0, 0.1681]], "relaxed_in": "r²SCAN", "starting_structure": "a calculated one from the Alexandria database"}, "values": {"plasma_frequency_eV": 2.68, "rms_fermi_velocity_1e5_m_per_s": 3.38, "resistivity_times_mean_free_path_1e-16_ohm_m2": 25.2, "lowest_plasma_frequency_eV": 2.09, "highest_plasma_frequency_eV": 3.25, "resistivity_times_mean_free_path_along_best_axis_1e-16_ohm_m2": 19.2, "resistivity_times_mean_free_path_along_worst_axis_1e-16_ohm_m2": 37.9}, "ground_state": {"method": "r²SCAN", "program": "dft", "energy_above_hull_meV_per_atom": 75, "magnetic_order": "none"}, "notes_on_the_results": {"notes": ["The plasma frequency is 3.25 eV along b, 2.58 at 3° from c and 2.09 at 3° from the normal to the bc plane, with a root mean square of 2.68. On their own k-mesh, these sums have 0.44 states per eV and atom at the Fermi level.", "The resistivity times λ is 19.2 × 10⁻¹⁶ Ω m² along b, 24.7 at 5° from the normal to the ab plane and 37.9 at 5° from a, with a harmonic mean of 25.2."]}, "run_times": {"this_property": ["r²SCAN single point with band energies, 7 runs (12 atoms, 240 k-points): from 13 s (bands at 112 k-points) to 56 s (bands at 1,897 k-points) on 16 vCPUs, summing to 2.6 min.", "BoltzTraP2, band interpolation and Boltzmann transport, 4 runs (12 atoms, 4 bands): from 4 s (112 irreducible k-points) to 21 s (1,897 irreducible k-points) on 4 vCPUs (Intel Xeon), summing to 36 s.", "Together these used 45 vCPU-minutes."]}}